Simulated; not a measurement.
{"formula": "MgScInS4", "space_group": "Imma", "property": "spin–orbit splittings at the band edges", "method": {"name": "r²SCAN with spin–orbit coupling", "program": "dft", "known_error": "In our tests on 11 semiconductors with no atom heavier than tellurium, r²SCAN's split-off energies were typically 5% under the measured ones (in Carrier and Wei, arXiv:cond-mat/0403409), while its gaps are usually too narrow, and its spin splittings have had only one test against measurement (Sakano et al., arXiv:1205.3005)."}, "notes": ["The bands, and so the gap, were made self-consistent with spin–orbit coupling, with no atom moved.", "The crystal has an inversion, which with time reversal keeps every level twofold, so no band's spins are split.", "The remaining notes are on the crystal's structure and ground state.", "The gap in r²SCAN is typically 20 to 30% too narrow, by our tests."], "values": {"r²SCAN_gap_without_the_coupling_eV": 1.13, "r²SCAN_gap_with_the_coupling_eV": 1.1, "valence_top_at": "Γ", "conduction_bottom_at": "Γ", "valence_split_off_energy_eV": 0.088, "valence_spin_splitting_meV": 0, "valence_spin_splitting_coefficient_α_eV_Å": 0, "conduction_spin_splitting_meV": 0, "conduction_spin_splitting_coefficient_α_eV_Å": 0}, "structure": {"cell": {"a": 7.534, "b": 7.568, "c": 10.73}, "sites": [["Mg", "4c", 0.25, 0.25, 0.25], ["Sc", "4a", 0, 0, 0], ["In", "4e", 0, 0.25, 0.6333], ["S", "8h", 0, 0.0198, 0.2393], ["S", "8i", 0.2349, 0.25, 0.0064]], "relaxed_in": "r²SCAN", "starting_structure": "a calculated one from the Alexandria database"}, "ground_state": {"method": "r²SCAN", "program": "dft", "energy_above_hull_meV_per_atom": 9, "magnetic_order": "none"}, "notes_on_the_results": {"notes": ["Without the coupling, the valence edge at Γ has three levels within 48 meV. With it, the second pair of levels there lies 24 meV lower than the first, and the third 109 meV lower. That fits one threefold level which the crystal field has split, with a split-off energy of 88 meV, though the levels' orbitals weren't examined.", "Without the coupling, the conduction edge isn't a threefold level that lies clear of the other bands, so it gets no split-off energy."]}, "run_times": {"this_property": ["r²SCAN+SOC single point with band energies (14 atoms, 3×3×3 k-mesh, with a search for the band edges over many further k-points): 12 s on 16 vCPUs (AMD EPYC)."]}}